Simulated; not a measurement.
{"formula": "Ca6Al7O16F", "space_group": "I-42d", "property": "orbital make-up of the electronic states", "method": {"name": "r²SCAN, with Löwdin's projections of the states", "program": "our DFT code", "known_error": "In our tests on 61 crystals, our DFT code and VASP agreed within 0.05 eV on a centre and 1 point on a share nine times in ten, but another choice of orbitals often changes a share by 10 to 60% of itself, and typically moves a centre by 0.1 eV, or by 0.3 for an early metal's d and 0.7 for a metal's p."}, "notes": ["Our DFT code projects the states on free atoms' orbitals, made orthogonal by Löwdin's method, and our own script averages over energy, so counts and shares are approximate.", "A shell's centre is the mean energy of the middle 80% of its filled states, over all its element's atoms, and its marks are the means around their 10% and 90% points. Its count includes its share of the bonds, so a formally empty shell has one too.", "What a shell has below the lowest energy that is counted, as in the 2s bands of N, O and F, is left out, so its count can be short.", "Energies are from the valence-band top, and states are counted down to −12 eV. A shell may have gaps between its marks, so its centre is a mean and needn't be a level. Weight in a distant band can pull a mark far out, and the centre too.", "The shares of the highest filled and the lowest empty state are means over any states that are degenerate with them. Those within 0.3 eV can differ, since a flatter band nearby can outweigh that state.", "The empty d shell of Ca is projected on for the shares, and not for the counts.", "The d shell of Ca is wide enough to take in part of the neighbours' states, so its weight in the filled states can be too high.", "The remaining notes are on the crystal's structure and ground state.", "The gap in r²SCAN is typically 20 to 30% too narrow, by our tests."], "caution": "Some of these results are doubtful; see the notes after them.", "values": {"filled_shells": {"Al 3p": {"electrons_per_atom": 0.7, "centre_eV": -2.73, "lower_mark_eV": -4.1, "upper_mark_eV": -1.1}, "O 2p": {"electrons_per_atom": 5.3, "centre_eV": -1.69, "lower_mark_eV": -3.9, "upper_mark_eV": -0.3}, "F 2p": {"electrons_per_atom": 5.8, "centre_eV": -1.87, "lower_mark_eV": -2.5, "upper_mark_eV": -1.2}}, "shares_within_0.3_eV_of_the_valence_band_top_percent": {"O 2p": 94, "Ca 3d": 2, "Al 3p": 1, "F 2p": 1, "the rest": 2}, "shares_within_0.3_eV_of_the_conduction_band_bottom_percent": {"Ca 3d": 12, "Al 3p": 6, "O 2p": 5, "the rest": 77}, "shares_of_the_highest_filled_state_percent": {"O 2p": 95, "Ca 3d": 1, "Al 3p": 1, "the rest": 2}, "shares_of_the_lowest_empty_state_percent": {"Ca 3d": 11, "Al 3p": 4, "O 2p": 3, "the rest": 82}}, "structure": {"cell": {"a": 12.034, "c": 11.802}, "sites": [["Ca", "8c", 0, 0, 0.3058], ["Ca", "8d", 0.1108, 0.25, 0.125], ["Ca", "8d", 0.637, 0.25, 0.125], ["Al", "4a", 0, 0, 0], ["Al", "8d", 0.3738, 0.25, 0.125], ["Al", "16e", 0.0179, 0.728, 0.393], ["O", "16e", 0.0353, 0.1905, 0.7226], ["O", "16e", 0.0606, 0.6006, 0.3357], ["O", "16e", 0.0687, 0.1892, 0.312], ["O", "16e", 0.1501, 0.7159, 0.8196], ["F", "4b", 0, 0, 0.5]], "relaxed_in": "r²SCAN", "starting_structure": "a calculated one from the Materials Project"}, "ground_state": {"method": "r²SCAN", "program": "our DFT code", "energy_above_hull_meV_per_atom": 0, "magnetic_order": "none"}, "notes_on_the_results": {"notes": ["The rest of the states lies in shells that aren't named, such as most elements' outer s, or in no orbital, as between the atoms. At the conduction-band bottom it is so large that the named shells are a poor description. Most metals' empty p shells aren't projected on, so their neighbours' counts and shares take in part of that weight."]}, "run_times": {"this_property": ["Our DFT code, r²SCAN single point with density of states, 2 runs (60 atoms, 3×3×3 k-mesh, 7×7×7 k-mesh for the density of states): 2.4 to 4.1 min each on 16 vCPUs (AMD EPYC).", "Of these, the runs added for the analysis of the shells (methods run: r²SCAN) used 66 vCPU-minutes.", "Of these, the runs added for the analysis of the band edges (methods run: r²SCAN) used 38 vCPU-minutes.", "A calculation may also rest on runs that weren't added for it."]}}